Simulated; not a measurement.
{"formula": "Bi2HfS5", "space_group": "Cmcm", "property": "effective masses", "method": {"name": "r²SCAN+rVV10 without spin–orbit coupling or phonons, as the bare bands' conductivity masses, averaged over each edge's carriers at 300 K", "program": "The DFT code and BoltzTraP2 26.3.1", "known_error": "Without spin–orbit coupling, masses in compounds of Tl, Pb, Bi, Po or At can be far off, and in our tests on two lead chalcogenides were about four times the measured ones or more."}, "notes": ["A carrier's mass is the harmonic mean over directions.", "The distance to the next band is the least at one k-point, among the states within 0.1 eV of the edge.", "Spin–orbit coupling on its heavy atoms can change the masses markedly.", "Coordinates of k are in the reciprocal axes of the conventional cell.", "The remaining notes are on the crystal's structure and ground state.", "Without spin–orbit coupling, the gap in r²SCAN+rVV10 of a compound of Pb, Bi or Po can be far wider than the real one, as it is in PbTe and Bi₂Te₃.", "With spin–orbit coupling a gap in r²SCAN+rVV10 is usually too narrow, so it needn't be nearer the real one than the gap without."], "caution": "Some of these results are doubtful; see the notes after them.", "structure": {"cell": {"a": 5.279, "b": 13.301, "c": 12.758}, "sites": [["Bi", "8f", 0, 0.1443, 0.0615], ["Hf", "4c", 0, 0.8053, 0.25], ["S", "4c", 0, 0.2737, 0.25], ["S", "8f", 0, 0.0532, 0.6231], ["S", "8f", 0, 0.3085, 0.5883]], "relaxed_in": "r²SCAN+rVV10", "starting_structure": "a calculated one from the Alexandria database"}, "values": {"electron_mass_mₑ": 0.74, "electron_masses_by_direction_mₑ": {"along a": 0.37, "along b": 0.93, "along c": 4.0}, "electron_density_of_states_mass_mₑ": 1.5, "effective_density_of_conduction_states_at_300_K_per_cm3": 4.5e+19, "conduction_bottom_at": "near k = (0, 1, 0.22)", "distance_to_the_next_conduction_band_eV": 0.0, "hole_mass_mₑ": 0.68, "hole_masses_by_direction_mₑ": {"along a": 0.37, "along c": 0.69, "along b": 3.7}, "hole_density_of_states_mass_mₑ": 1.9, "effective_density_of_valence_states_at_300_K_per_cm3": 6.6e+19, "valence_top_at": "near k = (0.55, 0.03, 0.02)", "distance_to_the_next_valence_band_eV": 0.36}, "ground_state": {"method": "r²SCAN+rVV10", "program": "dft", "energy_above_hull_meV_per_atom": 134, "magnetic_order": "none"}, "notes_on_the_results": {"notes": ["HSE06 puts the conduction bottom near k = (0.42, 1, 0), so the electrons' masses may differ from these."]}, "run_times": {"this_property": ["r²SCAN+rVV10 single point with band energies, 6 runs (16 atoms, 24 k-points): from 10 s (bands at 34 k-points) to 40 s (bands at 320 k-points) on 16 vCPUs (AMD EPYC), summing to 2.4 min.", "r²SCAN+rVV10 single point with band energies (16 atoms, 24 k-points, bands at 2 k-points): 13 s on 4 vCPUs (AMD EPYC).", "BoltzTraP2, band interpolation and Boltzmann transport (16 atoms, 6 bands, 703 irreducible k-points): 16 s on 4 vCPUs (AMD EPYC).", "Together these used 41 vCPU-minutes."]}}